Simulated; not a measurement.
{"material": "amorphous Al₀.₈Nb₀.₂O₁.₇ on Si", "family": "amorphous insulators on silicon, germanium and other cubic channels", "design": {"channel": "Si", "host": "Al", "guest": "Nb", "share": 0.2, "nitrogen": 0}, "what": "one periodic stack of amorphous Al₀.₈Nb₀.₂O₁.₇ and Si(001), with two interfaces", "formula": "Al40Nb10O101Si88", "method": "A stack is periodic, with two abrupt interfaces on Si(001), and has no native oxide, interlayer, hydrogen or fixed charge. The insulator has just enough extra anions to take the electrons of the faces' cut bonds. The insulator was melted and quenched between the faces by the learned potential PET-MAD, with every mass set to 25 u, under restraints that keep the channel whole, its back bonds free of anions, the anions apart and the film unpolarised. Then r²SCAN relaxed it for up to about eight steps at one k-point, with the channel's inner planes held, and lined up the two sides by the potentials at their atoms. The insulator's edges are medians over 6 cells of the glass alone, which PET-MAD quenched and r²SCAN relaxed. They are from PBE0 with 1/ε∞ of exact exchange, in one snapshot of PET-MAD's zero-point and 300 K vibrations. The channel's edges are HSE06's at r²SCAN's lattice, with the valence edge raised as spin–orbit coupling raises r²SCAN's. The code is our DFT code, but for the channel's lattice and spin–orbit shift and the glass's ε∞, which are VASP's.", "check_against_measurements": {"summary": "This method failed its check, against internal photoemission from one group on 12 channels and photoemission from seven groups on silicon. Between channels, a change in the insulator's conduction edge over the channel's valence edge was 0.68 eV off (root mean square), where 0.5 was allowed and predicting no change gives 0.70. A change of insulator was 0.69 eV off for electrons, against 0.64, and 0.87 for holes, against 0.92. Without silica, both were about twice as far off as predicting no change. Against internal photoemission, the conduction edges of insulators other than silica lay 0.5 eV too low on silicon, on average, and 0.5 eV too high on germanium. Barriers for holes were 0.7 eV too high on average, and Al₂O₃'s and HfO₂'s on silicon 0.9 to 2.3 eV too high. Nine of the alloy channels weren't compared, SiGe among them. The channel's gap, which the barrier for electrons subtracts, is unchecked, as are the density, the permittivity and the bonds.", "properties": {}}, "caveats": ["The potential feels no long-range field, and it sets where the ions near the interface end up, and so the interface's dipole. Melting eight pairs again in r²SCAN moved their mean barriers by up to 0.7 eV, and the standard errors leave that out.", "A stack has a gap if r²SCAN gives it over 0.3 eV at its one k-point. The others are averaged in, and the mean is unsound if they are the majority.", "By our own rule, a cell is partly crystallised if its cations' strongest Bragg peak is over half a perfect crystal's. Glassy ones have 0.15 to 0.4 of it, and some lie between.", "The hybrid's gaps of these glasses can miss those of real films by about 2 eV either way. Silica's is 9.9 eV against a measured 8.9 (Afanas'ev and Stesmans, 2000)."], "why_null": "On silicon, melts by this potential put the conduction edges of Al₂O₃, AlN and ZrO₂ 0.9 to 1.7 eV below those from internal photoemission, so such melts' barriers are left null where the cations are mostly Al or mostly Zr.", "against_photoemission": "This very pair wasn't compared. In the check's Al₂O₃ on Si, the insulator's conduction edge over the channel's valence edge is 1.37 eV below the median of 4 series of measurements (whose values span 0.6 eV), and the barrier for holes is 1.87 eV above the median of 6 series of measurements (whose values span 1.0 eV). This design may miss by another amount.", "this_stack": {"electron_barrier_ev": null, "hole_barrier_ev": null, "r2scan_gap_at_one_k_point_ev": 0.073}, "mean_of_all_stacks": {"electron_barrier_ev": null, "hole_barrier_ev": null, "percent_with_a_gap": 10.0}, "partly_crystallised": false, "strongest_bragg_peak_of_the_cations": 0.259, "mean_atom_of_the_channel_faces": {"bonds_to_insulator_anions": 2.0, "bonds_to_insulator_cations": 0.0, "bonds_along_the_face": 0.0, "share_with_under_four_bonds": 0.0}, "largest_force_left_ev_angstrom": 0.139, "quench_ps": 14.7, "structure_from_learned_potential": {"lattice_angstrom": [[10.88, 0.0, 0.0], [0.0, 10.88, 0.0], [0.0, 0.0, 32.347]], "sites_fractional": [["Si", 0.9751, 0.9934, 0.4201], ["Si", 0.2742, 0.2738, 0.4235], ["Si", 0.0441, 0.5292, 0.4325], ["Si", 0.2422, 0.7462, 0.417], ["Si", 0.5248, 0.0257, 0.4209], ["Si", 0.742, 0.2246, 0.4241], ["Si", 0.481, 0.4807, 0.4183], ["Si", 0.7718, 0.7814, 0.4211], ["Si", 0.128, 0.3809, 0.3831], ["Si", 0.3776, 0.1304, 0.3801], ["Si", 0.1245, 0.8853, 0.379], ["Si", 0.3771, 0.6261, 0.3767], ["Si", 0.6328, 0.3729, 0.3815], ["Si", 0.8732, 0.1284, 0.3761], ["Si", 0.6271, 0.8797, 0.3781], ["Si", 0.8821, 0.6228, 0.3867], ["Si", 0.0042, 0.2561, 0.3382], ["Si", 0.2529, 0.0052, 0.3373], ["Si", 0.9992, 0.7497, 0.3389], ["Si", 0.2484, 0.5005, 0.3366], ["Si", 0.5047, 0.2526, 0.3373], ["Si", 0.7504, 0.0015, 0.335], ["Si", 0.503, 0.7522, 0.3365], ["Si", 0.7558, 0.5028, 0.3401], ["Si", 0.125, 0.125, 0.2943], ["Si", 0.375, 0.375, 0.2943], ["Si", 0.125, 0.625, 0.2943], ["Si", 0.375, 0.875, 0.2943], ["Si", 0.625, 0.125, 0.2943], ["Si", 0.875, 0.375, 0.2943], ["Si", 0.625, 0.625, 0.2943], ["Si", 0.875, 0.875, 0.2943], ["Si", 0.0, 0.0, 0.2523], ["Si", 0.25, 0.25, 0.2523], ["Si", 0.0, 0.5, 0.2523], ["Si", 0.25, 0.75, 0.2523], ["Si", 0.5, 0.0, 0.2523], ["Si", 0.75, 0.25, 0.2523], ["Si", 0.5, 0.5, 0.2523], ["Si", 0.75, 0.75, 0.2523], ["Si", 0.125, 0.375, 0.2102], ["Si", 0.375, 0.125, 0.2102], ["Si", 0.125, 0.875, 0.2102], ["Si", 0.375, 0.625, 0.2102], ["Si", 0.625, 0.375, 0.2102], ["Si", 0.875, 0.125, 0.2102], ["Si", 0.625, 0.875, 0.2102], ["Si", 0.875, 0.625, 0.2102], ["Si", 0.0, 0.25, 0.1682], ["Si", 0.25, 0.0, 0.1682], ["Si", 0.0, 0.75, 0.1682], ["Si", 0.25, 0.5, 0.1682], ["Si", 0.5, 0.25, 0.1682], ["Si", 0.75, 0.0, 0.1682], ["Si", 0.5, 0.75, 0.1682], ["Si", 0.75, 0.5, 0.1682], ["Si", 0.125, 0.125, 0.1261], ["Si", 0.375, 0.375, 0.1261], ["Si", 0.125, 0.625, 0.1261], ["Si", 0.375, 0.875, 0.1261], ["Si", 0.625, 0.125, 0.1261], ["Si", 0.875, 0.375, 0.1261], ["Si", 0.625, 0.625, 0.1261], ["Si", 0.875, 0.875, 0.1261], ["Si", 0.998, 0.0018, 0.0825], ["Si", 0.2451, 0.2577, 0.0857], ["Si", 0.9948, 0.4982, 0.0835], ["Si", 0.2516, 0.751, 0.0853], ["Si", 0.4991, 0.9989, 0.0851], ["Si", 0.7579, 0.2484, 0.0822], ["Si", 0.5004, 0.4988, 0.0837], ["Si", 0.7443, 0.7544, 0.0836], ["Si", 0.1169, 0.3699, 0.0409], ["Si", 0.3805, 0.1386, 0.0484], ["Si", 0.1315, 0.8771, 0.0434], ["Si", 0.3708, 0.6245, 0.0429], ["Si", 0.6331, 0.3784, 0.0424], ["Si", 0.8792, 0.1244, 0.0355], ["Si", 0.6148, 0.8741, 0.04], ["Si", 0.865, 0.6239, 0.043], ["Si", 0.0401, 0.219, 0.9918], ["Si", 0.255, 0.0223, 0.0074], ["Si", 0.0126, 0.7319, 0.0072], ["Si", 0.2179, 0.5238, 0.0047], ["Si", 0.5208, 0.2378, 0.0038], ["Si", 0.7184, 0.0205, 0.9996], ["Si", 0.5101, 0.7228, 0.998], ["Si", 0.7279, 0.521, 0.9971], ["Al", 0.2578, 0.8518, 0.5076], ["Al", 0.9152, 0.0917, 0.7677], ["O", 0.4639, 0.0738, 0.6519], ["Al", 0.3332, 0.2055, 0.8571], ["O", 0.1494, 0.5415, 0.5689], ["O", 0.6952, 0.4091, 0.5845], ["O", 0.0229, 0.1653, 0.5347], ["O", 0.991, 0.8126, 0.6689], ["Al", 0.2085, 0.2991, 0.7165], ["Al", 0.7605, 0.8354, 0.5099], ["Al", 0.4477, 0.9207, 0.8539], ["O", 0.283, 0.2911, 0.9036], ["O", 0.5269, 0.5569, 0.7215], ["O", 0.1623, 0.1487, 0.8606], ["O", 0.2226, 0.8075, 0.9433], ["O", 0.21, 0.999, 0.5158], ["O", 0.5467, 0.1006, 0.5422], ["O", 0.4774, 0.9789, 0.465], ["Al", 0.7167, 0.0075, 0.8274], ["Al", 0.2278, 0.6835, 0.5812], ["Nb", 0.8448, 0.6144, 0.7738], ["O", 0.0004, 0.019, 0.7244], ["Nb", 0.6794, 0.5123, 0.7027], ["Al", 0.3646, 0.891, 0.9303], ["O", 0.8246, 0.7231, 0.5415], ["O", 0.6315, 0.1257, 0.433], ["Nb", 0.5934, 0.2778, 0.5604], ["Al", 0.3714, 0.3912, 0.9342], ["O", 0.2319, 0.1474, 0.6017], ["Nb", 0.6431, 0.2422, 0.7495], ["Al", 0.1324, 0.1121, 0.4919], ["Al", 0.1729, 0.9266, 0.8436], ["O", 0.2823, 0.2725, 0.6711], ["Al", 0.1705, 0.5717, 0.5126], ["Al", 0.3459, 0.8136, 0.7273], ["O", 0.2737, 0.289, 0.8129], ["O", 0.0816, 0.5588, 0.6499], ["O", 0.8132, 0.237, 0.4677], ["Al", 0.8704, 0.1407, 0.5062], ["O", 0.0375, 0.3261, 0.6087], ["O", 0.8387, 0.9849, 0.7953], ["Nb", 0.0429, 0.5345, 0.8445], ["Al", 0.4774, 0.5257, 0.5064], ["O", 0.9792, 0.705, 0.7972], ["O", 0.7243, 0.6674, 0.8089], ["Al", 0.3642, 0.1977, 0.6334], ["Al", 0.6758, 0.966, 0.9084], ["O", 0.8252, 0.2093, 0.7417], ["O", 0.4472, 0.8365, 0.6855], ["O", 0.6819, 0.0124, 0.6094], ["O", 0.3531, 0.9868, 0.9722], ["O", 0.0551, 0.5013, 0.4822], ["O", 0.8885, 0.5301, 0.5899], ["O", 0.5163, 0.9332, 0.9042], ["Al", 0.0403, 0.4893, 0.6023], ["O", 0.636, 0.338, 0.7001], ["O", 0.7468, 0.958, 0.9555], ["O", 0.431, 0.7383, 0.8576], ["Al", 0.1486, 0.178, 0.8035], ["O", 0.5381, 0.5475, 0.4579], ["O", 0.4563, 0.5072, 0.9051], ["O", 0.746, 0.877, 0.8681], ["O", 0.8154, 0.9873, 0.5192], ["O", 0.3022, 0.4245, 0.7403], ["O", 0.2695, 0.4771, 0.9615], ["Nb", 0.5814, 0.9545, 0.6507], ["Al", 0.3744, 0.388, 0.7878], ["O", 0.6547, 0.6457, 0.8935], ["Nb", 0.7569, 0.5656, 0.5434], ["O", 0.1408, 0.6444, 0.4319], ["O", 0.2997, 0.9291, 0.8796], ["O", 0.9953, 0.2194, 0.7916], ["O", 0.3509, 0.6819, 0.7622], ["O", 0.9991, 0.066, 0.4648], ["Al", 0.7546, 0.513, 0.9005], ["O", 0.7117, 0.7618, 0.4662], ["O", 0.0323, 0.257, 0.9435], ["O", 0.6948, 0.1004, 0.8788], ["O", 0.7925, 0.4898, 0.4993], ["O", 0.5237, 0.8251, 0.6157], ["O", 0.7814, 0.6586, 0.7231], ["Al", 0.9255, 0.3386, 0.7603], ["O", 0.4571, 0.7492, 0.9493], ["O", 0.528, 0.3745, 0.5217], ["O", 0.2155, 0.2205, 0.4657], ["O", 0.6171, 0.6211, 0.9883], ["O", 0.3972, 0.8526, 0.5372], ["O", 0.9767, 0.0637, 0.6301], ["Al", 0.3305, 0.6634, 0.8186], ["O", 0.1277, 0.0105, 0.7987], ["O", 0.1096, 0.6233, 0.9933], ["O", 0.386, 0.6662, 0.5933], ["O", 0.8799, 0.8835, 0.4336], ["Al", 0.4671, 0.0313, 0.7809], ["O", 0.5236, 0.3341, 0.7782], ["O", 0.7483, 0.9467, 0.6828], ["O", 0.6766, 0.4008, 0.8687], ["O", 0.1146, 0.6278, 0.8899], ["Nb", 0.0689, 0.1689, 0.5927], ["O", 0.8624, 0.4529, 0.673], ["Nb", 0.0804, 0.7728, 0.9183], ["O", 0.0518, 0.3642, 0.7219], ["O", 0.0662, 0.6243, 0.7244], ["O", 0.1446, 0.1114, 0.9909], ["Al", 0.7833, 0.4703, 0.6258], ["O", 0.6843, 0.1797, 0.8085], ["O", 0.349, 0.956, 0.7542], ["Al", 0.128, 0.7093, 0.7713], ["Al", 0.6435, 0.2374, 0.8568], ["Al", 0.1819, 0.9951, 0.7471], ["Al", 0.1313, 0.7077, 0.6746], ["O", 0.4706, 0.3047, 0.9632], ["Al", 0.4927, 0.9678, 0.5166], ["Al", 0.4958, 0.6669, 0.9027], ["O", 0.418, 0.5114, 0.822], ["O", 0.211, 0.7717, 0.6286], ["Al", 0.0075, 0.4967, 0.6933], ["O", 0.5661, 0.9391, 0.8135], ["O", 0.6188, 0.1307, 0.9905], ["Al", 0.3796, 0.7472, 0.6423], ["O", 0.5773, 0.6212, 0.5407], ["O", 0.1767, 0.8314, 0.7278], ["O", 0.6227, 0.8785, 0.5389], ["O", 0.216, 0.7911, 0.8144], ["O", 0.3798, 0.3767, 0.4345], ["O", 0.0511, 0.8883, 0.8785], ["Al", 0.5132, 0.4391, 0.8593], ["O", 0.1815, 0.5712, 0.8095], ["O", 0.7607, 0.1874, 0.5506], ["Al", 0.6962, 0.0333, 0.5555], ["O", 0.951, 0.4689, 0.7973], ["O", 0.3246, 0.5473, 0.5098], ["O", 0.872, 0.5993, 0.8727], ["O", 0.477, 0.2695, 0.6021], ["O", 0.6677, 0.5622, 0.6484], ["O", 0.7763, 0.4772, 0.9519], ["O", 0.5542, 0.1009, 0.7412], ["O", 0.4852, 0.2787, 0.8627], ["O", 0.1742, 0.734, 0.532], ["Nb", 0.92, 0.9599, 0.6752], ["Al", 0.5042, 0.7553, 0.5641], ["Al", 0.7591, 0.7211, 0.8588], ["O", 0.3025, 0.6556, 0.6851], ["Al", 0.1217, 0.263, 0.8987], ["O", 0.9614, 0.7799, 0.9616], ["O", 0.059, 0.3885, 0.87], ["O", 0.3941, 0.0744, 0.8285], ["Al", 0.3686, 0.5635, 0.7233], ["O", 0.7854, 0.4441, 0.7528], ["O", 0.2018, 0.1628, 0.7469], ["O", 0.2931, 0.8092, 0.458]]}, "structure_after_r2scan": {"lattice_angstrom": [[10.88, 0.0, 0.0], [0.0, 10.88, 0.0], [0.0, 0.0, 32.347]], "sites_fractional": [["Si", 0.9737, 0.9902, 0.418], ["Si", 0.2708, 0.27, 0.4219], ["Si", 0.04, 0.5275, 0.4288], ["Si", 0.2402, 0.7432, 0.415], ["Si", 0.5226, 0.0208, 0.419], ["Si", 0.7391, 0.2195, 0.423], ["Si", 0.4779, 0.4775, 0.4175], ["Si", 0.7704, 0.7783, 0.4189], ["Si", 0.1254, 0.3776, 0.3821], ["Si", 0.3762, 0.1275, 0.3796], ["Si", 0.1259, 0.886, 0.378], ["Si", 0.3774, 0.6243, 0.3761], ["Si", 0.6319, 0.3713, 0.3818], ["Si", 0.872, 0.1271, 0.3752], ["Si", 0.6252, 0.8766, 0.377], ["Si", 0.8786, 0.6201, 0.3851], ["Si", 0.003, 0.2544, 0.3372], ["Si", 0.2528, 0.0049, 0.3363], ["Si", 0.9987, 0.7493, 0.3386], ["Si", 0.2475, 0.4992, 0.3363], ["Si", 0.5039, 0.2513, 0.3373], ["Si", 0.7488, 0.9997, 0.3345], ["Si", 0.5016, 0.7502, 0.3356], ["Si", 0.7532, 0.5004, 0.3392], ["Si", 0.125, 0.125, 0.2943], ["Si", 0.375, 0.375, 0.2943], ["Si", 0.125, 0.625, 0.2943], ["Si", 0.375, 0.875, 0.2943], ["Si", 0.625, 0.125, 0.2943], ["Si", 0.875, 0.375, 0.2943], ["Si", 0.625, 0.625, 0.2943], ["Si", 0.875, 0.875, 0.2943], ["Si", 0.0, 0.0, 0.2523], ["Si", 0.25, 0.25, 0.2523], ["Si", 0.0, 0.5, 0.2523], ["Si", 0.25, 0.75, 0.2523], ["Si", 0.5, 0.0, 0.2523], ["Si", 0.75, 0.25, 0.2523], ["Si", 0.5, 0.5, 0.2523], ["Si", 0.75, 0.75, 0.2523], ["Si", 0.125, 0.375, 0.2102], ["Si", 0.375, 0.125, 0.2102], ["Si", 0.125, 0.875, 0.2102], ["Si", 0.375, 0.625, 0.2102], ["Si", 0.625, 0.375, 0.2102], ["Si", 0.875, 0.125, 0.2102], ["Si", 0.625, 0.875, 0.2102], ["Si", 0.875, 0.625, 0.2102], ["Si", 0.0, 0.25, 0.1682], ["Si", 0.25, 0.0, 0.1682], ["Si", 0.0, 0.75, 0.1682], ["Si", 0.25, 0.5, 0.1682], ["Si", 0.5, 0.25, 0.1682], ["Si", 0.75, 0.0, 0.1682], ["Si", 0.5, 0.75, 0.1682], ["Si", 0.75, 0.5, 0.1682], ["Si", 0.125, 0.125, 0.1261], ["Si", 0.375, 0.375, 0.1261], ["Si", 0.125, 0.625, 0.1261], ["Si", 0.375, 0.875, 0.1261], ["Si", 0.625, 0.125, 0.1261], ["Si", 0.875, 0.375, 0.1261], ["Si", 0.625, 0.625, 0.1261], ["Si", 0.875, 0.875, 0.1261], ["Si", 0.9995, 0.0001, 0.0821], ["Si", 0.2471, 0.2554, 0.085], ["Si", 0.9963, 0.4959, 0.0835], ["Si", 0.2522, 0.75, 0.0847], ["Si", 0.5, 0.9972, 0.0846], ["Si", 0.7585, 0.2468, 0.082], ["Si", 0.5, 0.4981, 0.0834], ["Si", 0.7447, 0.7527, 0.0834], ["Si", 0.1163, 0.367, 0.04], ["Si", 0.3801, 0.134, 0.0468], ["Si", 0.1317, 0.875, 0.0422], ["Si", 0.3684, 0.6206, 0.0415], ["Si", 0.6304, 0.3739, 0.0422], ["Si", 0.8788, 0.1209, 0.0346], ["Si", 0.6151, 0.8711, 0.0387], ["Si", 0.8645, 0.6199, 0.0429], ["Si", 0.0387, 0.2147, 0.9915], ["Si", 0.2542, 0.0195, 0.0053], ["Si", 0.0116, 0.7281, 0.0073], ["Si", 0.2143, 0.5205, 0.0027], ["Si", 0.5215, 0.2324, 0.0027], ["Si", 0.7183, 0.0173, 0.9982], ["Si", 0.5118, 0.7158, 0.9976], ["Si", 0.7273, 0.5151, 0.9978], ["Al", 0.2518, 0.8437, 0.5073], ["Al", 0.9108, 0.0741, 0.766], ["O", 0.4556, 0.0591, 0.6503], ["Al", 0.3317, 0.189, 0.8563], ["O", 0.1434, 0.5337, 0.5681], ["O", 0.6919, 0.3951, 0.584], ["O", 0.0179, 0.1547, 0.534], ["O", 0.9876, 0.7959, 0.6685], ["Al", 0.2039, 0.2812, 0.7164], ["Al", 0.7546, 0.825, 0.5093], ["Al", 0.4457, 0.9043, 0.8524], ["O", 0.2836, 0.2775, 0.9023], ["O", 0.5236, 0.5369, 0.7192], ["O", 0.1617, 0.1326, 0.8607], ["O", 0.2245, 0.7943, 0.9414], ["O", 0.2079, 0.9926, 0.5137], ["O", 0.5419, 0.0916, 0.5394], ["O", 0.4746, 0.9688, 0.4627], ["Al", 0.715, 0.9718, 0.8272], ["Al", 0.2206, 0.6755, 0.5814], ["Nb", 0.84, 0.5918, 0.7748], ["O", 0.0009, 0.9993, 0.7245], ["Nb", 0.6779, 0.4931, 0.7018], ["Al", 0.364, 0.8806, 0.9292], ["O", 0.816, 0.7131, 0.5417], ["O", 0.6277, 0.1216, 0.4316], ["Nb", 0.5872, 0.2661, 0.5595], ["Al", 0.3657, 0.3804, 0.9343], ["O", 0.2285, 0.1331, 0.5997], ["Nb", 0.6425, 0.2239, 0.7478], ["Al", 0.1286, 0.1067, 0.4907], ["Al", 0.1701, 0.9029, 0.8434], ["O", 0.2751, 0.2565, 0.6702], ["Al", 0.1652, 0.5657, 0.5123], ["Al", 0.3434, 0.7966, 0.7273], ["O", 0.2697, 0.2701, 0.8117], ["O", 0.079, 0.5454, 0.6495], ["O", 0.8087, 0.2295, 0.4672], ["Al", 0.8657, 0.1302, 0.505], ["O", 0.0351, 0.3133, 0.607], ["O", 0.8296, 0.9675, 0.7922], ["Nb", 0.0425, 0.5161, 0.8447], ["Al", 0.4719, 0.5168, 0.506], ["O", 0.9758, 0.6844, 0.7963], ["O", 0.7185, 0.6483, 0.8089], ["Al", 0.3584, 0.1837, 0.6324], ["Al", 0.6738, 0.9526, 0.9075], ["O", 0.827, 0.19, 0.7377], ["O", 0.4413, 0.8234, 0.6848], ["O", 0.6709, 0.0034, 0.6083], ["O", 0.3482, 0.9836, 0.9686], ["O", 0.0532, 0.505, 0.479], ["O", 0.886, 0.517, 0.5892], ["O", 0.5152, 0.921, 0.9021], ["Al", 0.0377, 0.4768, 0.6019], ["O", 0.6411, 0.3197, 0.697], ["O", 0.7483, 0.9561, 0.9534], ["O", 0.4307, 0.7202, 0.8562], ["Al", 0.1445, 0.1588, 0.8041], ["O", 0.5324, 0.5429, 0.4579], ["O", 0.4486, 0.4935, 0.9035], ["O", 0.7428, 0.8541, 0.8678], ["O", 0.8092, 0.9773, 0.5179], ["O", 0.2955, 0.4086, 0.7394], ["O", 0.2629, 0.4699, 0.9593], ["Nb", 0.5762, 0.9422, 0.6507], ["Al", 0.3695, 0.3689, 0.7867], ["O", 0.6501, 0.624, 0.8929], ["Nb", 0.7505, 0.5553, 0.544], ["O", 0.1331, 0.6432, 0.4245], ["O", 0.2989, 0.9121, 0.8776], ["O", 0.9914, 0.199, 0.7909], ["O", 0.3518, 0.6639, 0.7613], ["O", 0.9955, 0.0596, 0.4635], ["Al", 0.7527, 0.4937, 0.9018], ["O", 0.712, 0.7566, 0.4641], ["O", 0.0266, 0.2519, 0.9425], ["O", 0.6906, 0.0781, 0.8723], ["O", 0.7839, 0.4842, 0.499], ["O", 0.5219, 0.8114, 0.6153], ["O", 0.7819, 0.6369, 0.7235], ["Al", 0.9217, 0.3185, 0.7597], ["O", 0.4569, 0.74, 0.9481], ["O", 0.5239, 0.3652, 0.521], ["O", 0.2109, 0.2153, 0.4639], ["O", 0.6183, 0.6152, 0.9852], ["O", 0.3922, 0.8437, 0.5361], ["O", 0.9763, 0.0493, 0.6302], ["Al", 0.3305, 0.6443, 0.8177], ["O", 0.1268, 0.991, 0.7992], ["O", 0.1071, 0.6215, 0.9886], ["O", 0.3792, 0.6579, 0.5923], ["O", 0.8794, 0.8794, 0.4302], ["Al", 0.4659, 0.0143, 0.7793], ["O", 0.5102, 0.3105, 0.7703], ["O", 0.7464, 0.9308, 0.6803], ["O", 0.6742, 0.3835, 0.8696], ["O", 0.1108, 0.6074, 0.8892], ["Nb", 0.0652, 0.1545, 0.5921], ["O", 0.8624, 0.4368, 0.6718], ["Nb", 0.0799, 0.7527, 0.9202], ["O", 0.0479, 0.3469, 0.7213], ["O", 0.0671, 0.6066, 0.7238], ["O", 0.1464, 0.1098, 0.9871], ["Al", 0.783, 0.4537, 0.6249], ["O", 0.6921, 0.1909, 0.8047], ["O", 0.3459, 0.9399, 0.7534], ["Al", 0.1251, 0.6882, 0.7713], ["Al", 0.6438, 0.223, 0.8545], ["Al", 0.1772, 0.9775, 0.7471], ["Al", 0.1287, 0.694, 0.6754], ["O", 0.4705, 0.2976, 0.9615], ["Al", 0.487, 0.9581, 0.5145], ["Al", 0.4923, 0.6517, 0.9029], ["O", 0.4188, 0.4919, 0.8199], ["O", 0.2069, 0.761, 0.6293], ["Al", 0.0068, 0.4804, 0.6929], ["O", 0.5637, 0.919, 0.8113], ["O", 0.6193, 0.1271, 0.987], ["Al", 0.3757, 0.7344, 0.6421], ["O", 0.5709, 0.6121, 0.5405], ["O", 0.1748, 0.8131, 0.7271], ["O", 0.6162, 0.8685, 0.5377], ["O", 0.2144, 0.7708, 0.813], ["O", 0.3759, 0.3736, 0.4329], ["O", 0.0505, 0.8614, 0.878], ["Al", 0.5115, 0.4243, 0.8594], ["O", 0.1803, 0.5517, 0.8085], ["O", 0.7545, 0.1768, 0.5499], ["Al", 0.6899, 0.0229, 0.5545], ["O", 0.947, 0.4493, 0.7966], ["O", 0.3187, 0.5386, 0.5093], ["O", 0.8685, 0.5776, 0.8719], ["O", 0.4693, 0.2572, 0.6007], ["O", 0.6678, 0.5454, 0.6476], ["O", 0.7779, 0.4658, 0.953], ["O", 0.5607, 0.0763, 0.74], ["O", 0.4845, 0.2638, 0.8584], ["O", 0.1678, 0.7275, 0.5324], ["Nb", 0.9178, 0.9439, 0.6747], ["Al", 0.4981, 0.7464, 0.5635], ["Al", 0.7556, 0.6973, 0.8592], ["O", 0.3008, 0.6388, 0.6841], ["Al", 0.122, 0.2465, 0.8993], ["O", 0.9586, 0.7771, 0.9614], ["O", 0.0603, 0.367, 0.8673], ["O", 0.3961, 0.0591, 0.8271], ["Al", 0.3653, 0.5456, 0.7223], ["O", 0.7805, 0.4223, 0.7521], ["O", 0.197, 0.1445, 0.7464], ["O", 0.2856, 0.7952, 0.4584]]}, "definitions": "The barrier for holes is the channel's valence edge less the insulator's, and that for electrons is the insulator's conduction edge less the channel's. By our own rule, the glass's valence edge passes over one filled level for every 20 anions, which in oxides usually puts it 0.2 to 0.7 eV under the highest, and with nitrogen can put it further. Its conduction edge passes over up to as many empty levels that are spread over fewer than ten atoms.", "run_times": ["r²SCAN and HSE06 on the channel's crystal in our DFT code (8 atoms): 26 s on 16 vCPUs (Intel Xeon).", "melt, quench and vibrations of the glass with PET-MAD, 6 runs (119 atoms): 934 to 1,156 s each on 4 vCPUs (Intel Xeon).", "r²SCAN relaxation of the glass in our DFT code, 6 runs (119 atoms): 106 to 622 s each on 16 vCPUs (AMD EPYC, Intel Xeon).", "levels of the glass in our DFT code, once with HSE06 and twice with dielectric-dependent PBE0, 6 runs (119 atoms): 239 to 442 s each on 16 vCPUs (AMD EPYC, Intel Xeon).", "melt and quench of the insulator on the channel with PET-MAD, 10 runs (239 atoms): 558 to 2,643 s each on 16 vCPUs (AMD EPYC, Intel Xeon).", "r²SCAN relaxation of the stack in our DFT code, 10 runs (239 atoms): 148 to 268 s each on 16 vCPUs (Intel Xeon)."]}